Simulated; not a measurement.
{"formula": "BaZrO3", "space_group": "Pm-3m", "property": "relaxed structure and ground state", "method": {"name": "r²SCAN", "program": "ABINIT 10.8.3", "in_general": "The crystal is relaxed with density functional theory in ABINIT, a plane-wave PAW code, using r²SCAN, a meta-GGA functional, with spin. DFT starts from a learned potential's guess (PET-MAD or PET-OMat) where that lies near the starting structure, and from the starting structure too where the guess goes far. A few collinear magnetic orders are tried wherever a moment survives, and the relaxation keeps the starting symmetry unless such an order lowers it. All this is at 0 K, for perfectly ordered crystals, without zero-point energy, spin–orbit coupling, a Hubbard U or long-range dispersion forces. ABINIT's PAW files are the JTH set, which was made with PBE.", "caveats": ["With this program's PAW files, the formation energies of some oxides, nitrides and fluorides lay 0.04 to 0.07 eV per atom from another program's in tests."]}, "structure": {"cell": {"a": 4.21}, "sites": [["Ba", "1a", 0, 0, 0], ["Zr", "1b", 0.5, 0.5, 0.5], ["O", "3c", 0, 0.5, 0.5]], "relaxed_in": "r²SCAN", "starting_structure": "a measured one from the Crystallography Open Database", "before_relaxation": {"space_group": "Pm-3m", "cell": {"a": 4.191}, "sites": [["Ba", "1a", 0, 0, 0], ["Zr", "1b", 0.5, 0.5, 0.5], ["O", "3c", 0, 0.5, 0.5]]}}, "values": {"volume_Å3_per_atom": 14.92, "density_g_per_cm3": 6.16, "formation_energy_eV_per_atom": -3.579, "band_gap_eV": 3.68, "least_direct_gap_eV": 3.93, "magnetic_order": "none"}, "measured": ["Measured at an unlisted temperature: a = 4.191 Å (Levin et al., Journal of Solid State Chemistry 175, 170, 2003; COD 1532743). The relaxed volume is 1.4% larger."], "notes_on_the_results": {"notes": ["Relaxed BaZrO₃: space group Pm-3m, 5 atoms in the primitive cell, 14.92 Å³ per atom, 6.16 g/cm³", "Neighbours: Ba has 12 O at 2.98 Å [BaO₁₂ cuboctahedron]. Zr has 6 O at 2.10 Å [ZrO₆ octahedron]. O has 2 Zr at 2.10 Å (180° apart) and 4 Ba at 2.98 Å. The shortest Ba–Zr distance is 3.65 Å.", "Formation energy: −3.579 eV per atom, from bcc Ba (space group Im-3m), ω-Zr (space group P6/mmm, lower in r²SCAN than its usual form) and O₂ molecules.", "Magnetism: no moments survive from a start with parallel spins.", "Band gap (r²SCAN): 3.68 eV, indirect, from R to Γ. The least direct gap is 3.93 eV, at Γ."]}, "run_times": {"this_calculation": ["ABINIT, r²SCAN single point, 2 runs (5 atoms): 28 s (256 k-points) and 40 s (54 k-points, spin-polarised, light settings) on 16 vCPUs.", "The learned potential PET-OMat, finite-difference Hessian to precondition DFT's relaxation (5 atoms): 10 s on 4 vCPUs (AMD EPYC).", "ABINIT, r²SCAN relaxation (5 atoms, 54 k-points, 2 steps): 34 s on 16 vCPUs (Intel Xeon).", "ABINIT, r²SCAN single point with band energies (5 atoms, 128 k-points, bands at 52 k-points): 36 s on 16 vCPUs (Intel Xeon).", "Together these used 37 vCPU-minutes."]}}